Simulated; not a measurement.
{"formula": "Sr2CoNbO6", "space_group": "Fm-3m", "property": "refractive index and optical absorption", "method": {"name": "r²SCAN+U by independent particles, moved to HSE06's gap, without excitons, local fields, phonons or spin–orbit coupling", "program": "dft"}, "notes": ["The onsets share the error of HSE06's gap. In our tests on eight compounds of Cr, Fe, Co or Ni without moments, HSE06's gap was always wider than the measured one, by 0.5 to 2.3 eV, about as much as it lay above plain r²SCAN's.", "The remaining notes are on the crystal's structure and ground state.", "In a compound of low-spin Fe, Co or Ni without moments, the gap in r²SCAN+U can be too wide as well as too narrow."], "caution": "Some of these results are doubtful; see the notes after them.", "values": {"refractive_index_at_long_wavelengths": 2.23, "electronic_permittivity": 4.95, "refractive_index_at_589_nm": 2.3, "abbe_number": 22, "onset_of_direct_absorption_at_1_per_μm_eV": 3.94, "onset_above_band_gap_eV": 0.14, "onset_of_direct_absorption_at_10_per_μm_eV": 4.36, "direct_absorption_at_589_nm_per_μm": 0, "efficiency_of_an_ideal_solar_cell_0.5_μm_thick_by_direct_absorption_percent": 0.1}, "structure": {"cell": {"a": 7.771}, "sites": [["Sr", "8c", 0.25, 0.25, 0.25], ["Co", "4a", 0, 0, 0], ["Nb", "4b", 0.5, 0.5, 0.5], ["O", "24e", 0.2462, 0, 0]], "relaxed_in": "r²SCAN+U (U = 2.3 eV on Co)", "starting_structure": "a calculated one from the Materials Project"}, "ground_state": {"method": "r²SCAN+U", "program": "dft", "energy_above_hull_meV_per_atom": 0, "magnetic_order": "none"}, "notes_on_the_results": {"notes": ["The shift to HSE06's gap, of 1.33 eV, is probably set by d or f levels. It would then be false for the other transitions, and this spectrum far from the real one.", "Every transition is moved up by 1.33 eV, which makes the least direct gap 3.80 eV, as in HSE06. That is also its band gap, to within 0.02 eV.", "The transition across r²SCAN+U's least direct gap, at X, is forbidden or nearly so: its Kane energy 2|p|²/m is under 0.01 eV. The first transition at that point whose mean Kane energy is 1 eV or more lies 0.96 eV higher.", "Up to 11 eV, the mean ε₂, smoothed by 0.1 eV, has peaks of 4.7 at 4.8 eV, 11 at 6.1 eV and 4.5 at 10.3 eV.", "If this gap lies between the filled and the empty d levels of Co, HSE06 may overstate it, since in pyrite it sets such levels over 1 eV farther apart than GW does (Zhang and Jiang, 2021, Front. Chem. 9, 747972). The onsets would then be too high, and the index too low.", "The remaining notes are on the crystal's structure and ground state.", "The crystal's relaxation began in space group P1 with 40 atoms in the primitive cell, and ended within 0.03 Å of the higher symmetry of space group Fm-3m."], "on_the_method": {"known_error": "In our test on pyrite, in which so large a shift was set by d levels, this method put the edge of absorption over 1 eV too high."}}, "run_times": {"this_property": ["HSE06 single point with band energies (10 atoms, 108 k-points, bands at 4 k-points): 25 s on 16 vCPUs (Intel Xeon).", "r²SCAN+U single point with independent-particle optics (10 atoms, 7×7×7 k-mesh, 91 bands, k·p interpolation between the k-points): 56 s on 16 vCPUs (Intel Xeon).", "r²SCAN+U single point with independent-particle optics (10 atoms, 7×7×7 k-mesh, 1 k-point for the optics, 35 empty bands): 18 s on 16 vCPUs (Intel Xeon).", "Together these used 26 vCPU-minutes."]}}